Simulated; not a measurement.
{"formula": "Sn2VF6", "space_group": "C2/c", "property": "band gap", "method": {"name": "HSE06, without phonons or spin–orbit coupling, but for the values that name the coupling", "program": "dft", "known_error": "In our tests on 44 magnetic insulators of 3d metals, HSE06 missed the measured gap, mostly an edge of absorption, by 0.7 eV on average, and was usually too wide."}, "notes": ["HSE06's band edges were sought on its k-mesh, at points where the ground state's bands lie at or near their edges, and where its own levels pointed to a narrower gap. So a place that symmetry doesn't fix is usually taken from those bands, and is only rough.", "Excitations within a partly filled d shell can absorb light far below this gap.", "That is with the moments along c, and is only an estimate, since a magnet's band edges may be other states in the two methods.", "Coordinates of k are in the reciprocal axes of the conventional cell.", "The remaining notes are on the crystal's structure and ground state.", "r²SCAN+U can choose the wrong magnetic order, or give one to a crystal that really has none."], "caution": "The crystal's structure or ground state is in some doubt; see the notes after the results.", "structure": {"cell": {"a": 9.274, "b": 11.608, "c": 5.293, "beta": 102.8}, "sites": [["Sn", "8f", 0.1512, 0.1218, 0.0961], ["V", "4e", 0, 0.4238, 0.25], ["F", "8f", 0.1083, 0.1507, 0.4618], ["F", "8f", 0.1252, 0.4436, 0.6267], ["F", "8f", 0.1365, 0.3044, 0.097]], "relaxed_in": "r²SCAN+U (U = 1 eV on V)", "starting_structure": "a calculated one from the Alexandria database"}, "values": {"band_gap_eV": 2.59, "gap_type": "indirect", "valence_top_at": "zone-boundary point k = (0, 1, 0)", "conduction_bottom_at": "near k = (0.01, 0, −0.4)", "least_direct_gap_eV": 2.64, "least_direct_gap_at": "near k = (0.01, 0, −0.4)", "band_gap_with_spin_orbit_eV": 2.57, "sizes_of_the_largest_moments_within_atomic_spheres_μB": {"V": 2.29}}, "ground_state": {"method": "r²SCAN+U", "program": "dft", "energy_above_hull_meV_per_atom": 88, "band_gap_eV": 1.83, "band_gap_with_spin_orbit_eV": 1.8, "magnetic_order": "antiferromagnetic"}, "notes_on_the_results": {"notes": ["The gap with spin–orbit coupling is HSE06's, less the 0.02 eV that the coupling takes from the gap in r²SCAN+U on this structure.", "The remaining notes are on the crystal's structure and ground state.", "The crystal's relaxation moved far from the starting structure."]}, "run_times": {"this_property": ["HSE06 single point with band energies (18 atoms, 30 k-points, bands at 5 k-points, spin-polarised): 1.8 min on 16 vCPUs (AMD EPYC)."]}}